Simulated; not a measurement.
{"formula": "Cu3(AsF6)F6", "space_group": "Im-3m", "property": "surface energy and work function", "of": {"face": "(1 0 0)", "terminations": ["2 F, with F at 0.17 Å beneath it as cut", "F, with Cu3AsF8 at 1.73 Å beneath it as cut"]}, "method": {"name": "r²SCAN on a slab", "program": "dft", "known_error": "In our r²SCAN tests on four faces of Fe and Ni, work functions were 0.25 to 1.0 eV too low, and Fe's mean surface energy matched measurement; other magnets' are untested."}, "notes": ["The slab was started in the crystal's magnetic order, and no other was tried at the face.", "The surface stress is rough: in our test on one face of a metal, it went from 0.8 to 1.9 N/m with the mesh and the thickness.", "The moments are sizes, for each element's outermost atoms, however deep those lie. Each is within a sphere whose radius is about 0.4 of its atom's shortest bond, so a change in that bond at the face changes the value by that alone.", "The cut parts a slightly buckled plane of atoms, and a face that ends in the whole plane can have very different values.", "The cut breaks 6.9 Cu–F (1.90 to 2.07 Å) bonds per nm², for the two new faces together.", "The slab's two sides differ, so its energy and stress are their means, and any pair of numbers is in the order of the terminations.", "The slab is bare and stoichiometric. A learned potential (PET-OMat) chose its cut and starting positions, from which r²SCAN relaxed it, with its middle held. A reconstruction may have been missed, and no other thickness was tried.", "The remaining notes are on the crystal's structure and ground state.", "Without a U, r²SCAN can turn an insulating oxide or halide with moments into a metal.", "r²SCAN can give a metal moments that are too large, or that the real one lacks, and can choose the wrong order."], "caution": "Some of these results are doubtful; see the notes after them.", "values": {"mean_surface_energy_J_per_m2": null, "work_function_eV": [9.63, 7.77], "mean_tensile_surface_stress_averaged_over_directions_N_per_m": 1.4, "outer_atoms_move_out_from_slab_middle_A": [{"F": -0.15}, {"F": 0.69}], "moment_within_spheres_of_topmost_atoms_μB": [{"Cu": {"least": 0.32, "greatest": 0.93}}, {"Cu": 0.72}], "their_moment_within_spheres_in_the_crystal_μB": [{"Cu": 0.87}, {"Cu": 0.87}]}, "structure": {"cell": {"a": 7.601}, "sites": [["Cu", "6b", 0, 0.5, 0.5], ["As", "2a", 0, 0, 0], ["F", "12d", 0.25, 0, 0.5], ["F", "12e", 0.2275, 0, 0]], "relaxed_in": "r²SCAN", "starting_structure": "a calculated one from the Materials Project", "slab": {"atoms": 64, "thickness_A": 15.2, "surface_cell": {"a": 7.6, "b": 7.6, "gamma": 90.0}}}, "ground_state": {"method": "r²SCAN", "program": "dft", "energy_above_hull_meV_per_atom": 53, "magnetic_order": "antiferromagnetic"}, "notes_on_the_results": {"notes": ["The work function lies outside the usual range, so it may be wrong.", "Relaxed in a learned potential, the crystal would itself distort in this face's cell. That may have lowered the surface energy by up to 0.09 J/m², so it isn't given as a value. The slab's free planes may have distorted too, so its other values are less sure.", "The atoms of so soft a crystal can stay where the learned potential left them, with forces under the limit, so the outer atoms' moves are unsure.", "Another cut of this face, which the learned potential puts about as low or lower, wasn't calculated to the end or failed a check.", "The remaining notes are on the crystal's structure and ground state.", "The ground state's Fermi level lies about 0.2 eV below a gap of about 0.9 eV, with 2 holes between them for every 32 atoms."]}, "run_times": {"this_property": ["The learned potential PET-OMat, first guess at the structure, which DFT may not use (32 atoms): 7 s on 4 vCPUs (AMD EPYC).", "The learned potential PET-OMat, screening and relaxations of candidate slabs, 5 runs: from 11 s (at most 96 atoms) to 7.8 min (at most 143 atoms, 2 faces) on 16 vCPUs, summing to 27 min.", "r²SCAN relaxation in a fixed cell, 4 runs (spin-polarised, cell with vacuum): from 3.0 min (64 atoms, 25 k-points, 6 steps) to 22 min (128 atoms, 12 k-points, 7 steps) on 16 vCPUs (Intel Xeon), summing to 35 min.", "r²SCAN single point, 7 runs (spin-polarised): from 57 s (32 atoms, 576 k-points) to 27 min (128 atoms, 30 k-points, cell with vacuum) on 16 vCPUs (Intel Xeon), summing to 51 min.", "r²SCAN single point with band energies (64 atoms, 48 k-points, bands at 14 k-points, spin-polarised, cell with vacuum): 6.5 min on 16 vCPUs (Intel Xeon).", "Together these used 32 vCPU-hours.", "These runs were for 4 cuts of its faces together."]}}